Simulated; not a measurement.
{"formula": "GaP", "space_group": "F-43m", "property": "sound speeds, the Debye temperature, and rough estimates of the thermal conductivity", "method": {"name": "Christoffel's equation for sound, starting from the crystal as relaxed in revPBE", "program": "dft", "run_in": "revPBE", "by_quantity": ["Debye temperature, longitudinal speed of sound, transverse speed of sound: revPBE, from the elastic constants"], "in_general": "The elastic constants, from strained cells in the ground state's own method, give the speeds and the Debye temperature. Cahill's model gives the conductivity of a glass, and Slack's formula a rough one for the crystal, with no scattering calculated and the anharmonicity guessed from Poisson's ratio. In our test on 51 measured crystals, with r²SCAN's elastic constants, Slack's was typically off by a factor of 2.6, either way. The ground state's own program gives the stresses. Our own scripts fit the elastic constants to them, and apply the published formulas."}, "structure": {"cell": {"a": 5.542}, "sites": [["Ga", "4a", 0, 0, 0], ["P", "4c", 0.25, 0.25, 0.25]], "relaxed_in": "revPBE", "starting_structure": "a measured one from the Crystallography Open Database"}, "values": {"longitudinal_sound_speed_of_a_polycrystal_in_km/s": 5.96, "shear_sound_speed_of_a_polycrystal_in_km/s": 3.57, "Debye_mean_of_the_sound_speeds_in_km/s": 3.93, "highest_sound_speed_in_any_direction_in_km/s": 6.31, "lowest_sound_speed_in_any_direction_in_km/s": 3.02, "acoustic_impedance_of_a_polycrystal_in_MRayl": 23.4, "Debye_temperature_from_the_elastic_constants_in_K": 422, "least_lattice_thermal_conductivity_at_300_K_by_Cahill's_model_in_W/(m_K)": 0.85, "lattice_thermal_conductivity_at_300_K_by_Slack's_formula_in_W/(m_K)": 38.8}, "notes_on_the_results": {"notes": ["Sound, from the elastic constants by the DFT code's revPBE: in a polycrystal 5.96 km/s lengthwise and 3.57 in shear, from a bulk modulus of 72.6 GPa, a shear modulus of 50.2 GPa and a density of 3.93 g/cm³. Its acoustic impedance is 23.4 MRayl.", "The three waves' speeds in km/s are 5.54, 4.00 and 4.00 along a. Over all directions they range from 3.02 to 6.31.", "Debye temperature: 422 K, from a mean speed of 3.93 km/s, which is over the single crystal's directions and weights the slowest waves most.", "Cahill's model gives 0.85 W/(m K) at 300 K for the conductivity that its lattice would have as a glass, which is roughly the least that it could have.", "Slack's formula gives 39 W/(m K) at 300 K, for 2 atoms in the primitive cell and a Grüneisen parameter of 1.36, which is only guessed from Poisson's ratio, 0.22. No scattering of phonons was calculated."]}, "run_times": {"this_calculation": ["revPBE relaxation in a fixed cell for the elastic constants, 2 runs (2 atoms, 432 k-points, 3 steps): 4 s each on 4 vCPUs (Intel Xeon)."]}}